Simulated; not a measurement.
{"what": "One He atom of 8 eV hits bare W(100), along the normal, as an ion from a plasma would", "aimed_at": "point 1 of an evenly scattered sequence", "series": "Other records change one of the energy, the projectile, the angle, the aim and the surface.", "method": "Born–Oppenheimer dynamics on r²SCAN forces from plane-wave PAW DFT in VASP, at a cutoff of 400 eV, with the PAW files W_sv_GW and He_GW, one k-point off Γ, Gaussian smearing of 0.2 eV and no dipole correction. Our script moved the atoms by velocity Verlet, with a varying time step. The slab was relaxed in r²SCAN, to forces of 0.04 eV/Å, and starts at rest, with no thermal or zero-point motion. The He arrives as a neutral atom with 8 eV far from the surface, and stands for an ion that has been neutralised on its way in. The atoms at the slab's back are on weak springs, with friction and a mass of at least 16 daltons, so that they take up the shock as a deep solid would. Atoms over 3.6 Å to the side of the first contact have a weaker friction, which takes up what would have spread sideways, unless the projectile has touched them or they're off their sites. Spin-polarised states are tried as atoms come loose, but only for H and for those with two or more unpaired electrons when free, and not always for fast ones, which can be taken out from 1 Å beyond a bond's length. If a trial's state is lower, and the atom or group that gains the moment is loose, that gets the difference back as motion, having been pulled back by too high a state. Otherwise the difference is lost. Whatever comes clear of the slab is taken out of the cell, and its energy is corrected for the rest of its way by calculating it and the slab apart. The run ends 60 fs after the last atom had 1 eV or was on its way out, or at a limit of time or steps. It goes on for up to 510 fs after the hardest collision while a halogen, or a projectile heavier than He, is driven in and most of the energy is potential, since it may then rebound. If a bond has changed, an atom other than H is over 2 Å from its place, or the slab has gained or lost an atom, it's then relaxed with its back held, which is a sudden quench.", "surface": "The slab was cut from the bulk crystal, with 7 atomic layers. The lowest 2 are held at the bulk's places. The cell is narrower than the usual one, in which the electrons converged too slowly. That should matter little, since He of this energy hardly moves W. For this impact it was thickened by 1.6 Å of its crystal. The cell is W₆₄, over 80 Å², and 11.1 Å thick. Here only 8 atoms count as its back, and the rest are free. In r²SCAN its top layer relaxed into the c(2×2) zigzag, with its atoms 0.28 Å to either side of their ideal places.", "known_errors": "This is one trajectory, and no yield or mean. The first collision changes smoothly with the aim and the energy, but what leaves and what damage stays can change wholly with a shift of a few tenths of an Å, as a real surface's vibrations would bring. The surface is undamaged, where one under a plasma is soon disordered. The electrons stay in their ground state, so an ion's neutralisation energy and any heating of the electrons are left out. Along the part of its path that lies no more than 1 Å outside the slab, Lindhard and Scharff's formula puts the projectile's loss to them at 0.7 eV (8% of its energy), which is only a rough guide for so slow an atom. The usual cells' sizes and frictions were tested with the learned potential NEP89 and a ZBL repulsion, on 780 impacts of Ar at 25 to 75 eV on 13 surfaces, against cells of about 800 to 1,500 atoms, which for the amorphous ones were wider but no deeper. The projectile's fate was the same in 97%, and the energy that it kept differed by a mean 0.4% of the impact's. Where either cell lost an atom off its top, both lost as many in about 70%. The counts of broken bonds differed by 28% of their mean. In r²SCAN this method passed our check against measured scattering and trapping of noble gases on Pt and W, which doesn't test damage or sputtering. For Xe of 4 to 14 eV on Pt(111), the 89 of 96 trajectories that left at the measured angles lost a mean 47% of their energy, against 53% measured at 800 K (Rettner, Barker and Bethune, Phys. Rev. Lett. 67, 2183 (1991), read off a later replot). Their mean error was 11% of the loss, and 34% of its larger changes, of which 94% had the right sign. That met the mark that we had set beforehand. Of He atoms of 8, 15 and 25 eV on W(100), in a narrower cell of 64 atoms with the c(2×2) reconstruction, 0 of 32, 4 of 32, 9 of 32 weren't reflected, which a thin slab and a short run overstate, against 1%, 6%, 20% measured (van Gorkum and Kornelsen, Radiat. Eff. 52, 25 (1980)). That met the mark that we had set beforehand.", "depths": "Depths count down from the host's top, which is the highest atom of its own elements in the slab at rest, outside any loose molecule, and are negative above that. Bonds are judged by distance.", "first_atoms_near_the_line_of_flight_in_r²SCAN": [{"atom": "W", "depth_Å": 0.0, "off_the_line_by_Å": 1.19, "bonded_to": "9 W", "its_shortest_bond_Å": 2.49, "Bader_charge_e": -0.11}, {"atom": "W", "depth_Å": 1.5, "off_the_line_by_Å": 1.11, "bonded_to": "13 W", "its_shortest_bond_Å": 2.49, "Bader_charge_e": 0.07}, {"atom": "W", "depth_Å": 3.1, "off_the_line_by_Å": 1.13, "bonded_to": "14 W", "its_shortest_bond_Å": 2.71, "Bader_charge_e": 0.02}, {"atom": "W", "depth_Å": 4.66, "off_the_line_by_Å": 1.1, "bonded_to": "14 W", "its_shortest_bond_Å": 2.72, "Bader_charge_e": 0.03}], "outcome_in_r²SCAN": "The He is reflected, and keeps 7.52 eV (94.0% of its energy). Nothing else leaves within 127 fs. No bond is left broken or new.", "the_trajectory_in_r²SCAN": {"fs": 127, "steps": 96, "the_projectile's_greatest_depth_Å": -0.02, "its_closest_approaches_Å": {"W": 1.43}, "what_came_clear": [{"what": "He", "through": "the top", "clear_after_fs": 64, "kinetic_energy_far_away_eV": 7.52, "degrees_from_the_normal": 39, "turned_by_degrees": 141, "cost_of_the_rest_of_its_way_when_taken_out_eV": -0.01}], "greatest_kinetic_energy_of_one_of_the_slab's_atoms_eV": {"W": {"in_the_trajectory": 0.13, "from_a_head-on_collision_of_two_free_atoms": 0.67}}, "where_the_energy_is_at_the_end_eV": {"the_motion_of_all_that_left": 7.52, "the_motion_of_all_that_stayed": 0.18, "potential_energy": 0.24, "taken_up_by_friction": 0.05, "lost_by_the_total's_error": 0.0}, "some_steps": {"columns": ["fs", "the projectile's depth, Å", "its kinetic energy, eV", "its nearest atom, Å", "the slab's kinetic energy, eV", "the potential energy, eV"], "rows": [[0.7, -3.27, 7.96, "W 3.48", 0.0, 0.04], [4.0, -2.62, 7.86, "W 2.88", 0.0, 0.14], [7.3, -1.97, 7.62, "W 2.30", 0.0, 0.38], [10.8, -1.32, 6.9, "W 1.78", 0.0, 1.1], [14.7, -0.7, 4.01, "W 1.43", 0.02, 4.01], [19.4, -0.26, 4.24, "W 1.74", 0.12, 3.65], [24.0, -0.05, 3.8, "W 1.68", 0.17, 4.05], [33.9, -0.2, 4.22, "W 1.72", 0.33, 3.48], [46.2, -1.41, 6.66, "W 2.22", 0.36, 1.0], [56.7, -2.89, 7.46, "W 3.09", 0.27, 0.28], [63.5, -3.9, 7.51, "W 3.94", 0.21, 0.27], [108.7, null, null, null, 0.15, 0.29]]}}, "the_hardest_collision": {"about": "The step with the greatest force on the projectile, before anything had left. Its potential energy counts from the slab at rest and the projectile far away, and is a single point in each method on r²SCAN's structures. ", "fs": 14.7, "depth_Å": -0.7, "nearest_atom": "W", "distance_Å": 1.43, "r²SCAN_force_eV_per_Å": 13.4, "the_projectile's_kinetic_energy_eV": 4.01, "potential_energy_eV": {"r²SCAN": 4.01, "r²SCAN+rVV10": 3.96, "PBEsol": 3.69, "RPBE": 4.32}, "the_methods'_spread": "0.63 eV, which is 8% of the impact's energy"}, "starting_structure": {"about": "36 atoms at and beneath the first contact, relaxed in r²SCAN. All places are in Cartesian Å, with x and y from the aim, and z from the host's top. The line of flight crosses x = y = 0 at z = 2.00.", "cell": [[0.0, 8.942, 0.0], [-8.942, -4.471, 0.0], [0.0, 0.0, 25.1]], "atoms": ["W 1.14 -0.33 0.00", "W -1.12 -2.01 0.00", "W -1.12 2.46 0.00", "W -3.33 -0.33 0.00", "W 3.35 -2.01 0.00", "W 3.35 2.47 0.00", "W 1.14 4.14 0.00", "W -3.33 4.14 0.00", "W -1.11 -0.01 -1.50", "W 1.13 2.15 -1.50", "W 1.13 -2.32 -1.50", "W 3.36 -0.01 -1.50", "W -3.34 2.14 -1.50", "W -3.34 -2.33 -1.50", "W -1.11 4.46 -1.50", "W -5.58 -0.01 -1.50", "W 1.13 -0.06 -3.10", "W -1.11 2.20 -3.10", "W -1.11 -2.27 -3.10", "W -3.34 -0.07 -3.10", "W 3.37 2.20 -3.10", "W 3.36 -2.27 -3.10", "W 1.13 4.41 -3.10", "W -3.34 4.41 -3.10", "W -1.10 -0.05 -4.66", "W 1.14 2.19 -4.66", "W 1.14 -2.28 -4.66", "W 3.37 -0.05 -4.66", "W -3.33 2.19 -4.66", "W -3.33 -2.28 -4.66", "W -1.10 4.42 -4.66", "W 3.37 4.43 -4.66", "W 1.14 -0.05 -6.27", "W -1.10 2.19 -6.27", "W -1.10 -2.28 -6.27", "W -3.33 -0.05 -6.27"]}, "run_times": ["r²SCAN relaxation in VASP, 3 runs (64 atoms): 2,251 to 3,655 s each on 32 vCPUs (AMD EPYC).", "single points of a free atom or molecule in VASP, in several spin states (r²SCAN) (1 atoms): 33 s on 16 vCPUs (AMD EPYC).", "a leg of a r²SCAN trajectory in VASP (65 atoms): 7,752 s on 32 vCPUs (AMD EPYC).", "single points in VASP (r²SCAN, r²SCAN+rVV10, PBEsol, RPBE), 2 runs (64 to 65 atoms): 989 to 1,292 s each on 32 vCPUs (AMD EPYC, Intel Xeon).", "single points of a free atom or molecule in VASP, in several spin states (r²SCAN, r²SCAN+rVV10, PBEsol, RPBE) (1 atoms): 79 s on 16 vCPUs (AMD EPYC).", "r²SCAN single point in VASP, with Bader's charges by critic2 (64 atoms): 726 s on 32 vCPUs (Intel Xeon)."]}